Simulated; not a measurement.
{"formula": "YNiAl2", "space_group": "Cmcm", "property": "a structure, formation energy and energy above competing phases from up to four learned potentials", "method": {"name": "a look by learned potentials, starting from the crystal as relaxed in r²SCAN", "program": "UPET 0.3.1; MACE 0.3.16; ASE 3.30", "run_in": "the learned potential PET-OMATPES", "as_run": ["Learned potentials relaxed the crystal again, with its symmetry kept, so the structure and all values here come from their relaxations and not from DFT's. They give no moments and no gap. This is PET-OMATPES's structure."], "in_general": "Up to four learned potentials, and not DFT, relax the crystal, its elements and its likeliest competing phases: PET-MAD 1.6 and PET-OMATPES, which learned r²SCAN, and PET-OMat and MACE-MPA-0, which learned PBE. The first that suits it gives the values. None has dispersion or tells magnetic orders apart. For nine in ten dense, nonmagnetic crystals, volume was within 1% of r²SCAN's, and energy above competing phases within 25 meV per atom. ASE relaxes each structure, and our own scripts compare their energies. A gas is taken as a solid, with a fixed correction to r²SCAN's gas in the potentials that learned that functional."}, "notes": ["potential | learned from | space group | volume (Å³ per atom) | formation energy (eV per atom) | height above the lowest mixture (meV per atom)", "Fixed settings of the potentials' relaxations of a crystal and its competing phases, unless a run says otherwise: BFGS moves the atoms and the cell together, in steps of up to 0.15 Å, until the forces are under 0.003 eV/Å or ten energies in a row lie within 0.04 meV per atom. It stops after 300 steps, or fewer in a cell of over 20 atoms, and has then settled only if its energy moved by under 2 meV per atom in the last fifth of those steps."], "caution": "Some of these results are doubtful; see the notes after them.", "structure": {"cell": {"a": 4.031, "b": 10.296, "c": 6.835}, "sites": [["Y", "4c", 0, 0.0594, 0.25], ["Ni", "4c", 0, 0.7842, 0.25], ["Al", "8f", 0, 0.3383, 0.0555]], "relaxed_in": "r²SCAN", "starting_structure": "a calculated one from the Materials Project"}, "values": {"volume_in_a_learned_potential_at_its_own_relaxed_structure_in_Å³_per_atom": 17.73, "formation_energy_in_a_learned_potential_at_its_own_relaxed_structures_in_eV_per_atom": -0.683, "energy_above_competing_phases_in_a_learned_potential_at_its_own_relaxed_structures_in_meV_per_atom": -42}, "notes_on_the_results": {"notes": ["Learned potentials relaxed the crystal again, with its symmetry kept, so the structure and all values here come from their relaxations and not from DFT's. They give no moments and no gap. This is PET-OMATPES's structure.", "Relaxed YNiAl₂: space group Cmcm, 8 atoms in the primitive cell, 17.73 Å³ per atom, 4.72 g/cm³", "{\"group\": \"Cmcm\", \"cell\": {\"a\": 4.027, \"b\": 10.286, \"c\": 6.847}, \"sites\": [[\"Y\", \"4c\", 0, 0.0588, 0.25], [\"Ni\", \"4c\", 0, 0.7837, 0.25], [\"Al\", \"8f\", 0, 0.3381, 0.0555]]}", "Neighbours: Y has 3 Ni (1 at 2.83 and 2 at 3.07 Å), 10 Al (4 at 3.09, 2 at 3.17 and 4 at 3.31 Å) and 2 Y at 3.63 Å. Ni has 6 Al (2 at 2.44 and 4 at 2.48 Å) and 3 Y (1 at 2.83 and 2 at 3.07 Å). Al has 3 Ni (1 at 2.44 and 2 at 2.48 Å), 3 Al (1 at 2.66 and 2 at 2.81 Å) and 5 Y (2 at 3.09, 1 at 3.17 and 2 at 3.31 Å).", "PET-OMATPES | r²SCAN | Cmcm | 17.73 | −0.683 | −42", "PET-OMat | PBE | Cmcm | 17.80 | −0.649 | −26", "MACE-MPA-0 | PBE | Cmcm | 17.84 | −0.651 | −34", "Each potential's energies are on its own scale. It relaxed the elements too, and the listed phases that were likeliest to compete: 14 compounds of other formulas. In PET-OMATPES the energy above these competing phases is −42 meV per atom, which is the height above the mixture.", "PET-MAD is left out, since it learned from calculations without spin. Given the above, the following numbers count as no result, and can be far off. PET-MAD gave a volume of 17.77 Å³ per atom, a formation energy of −0.713 eV per atom and a height of −35 meV per atom above the lowest mixture.", "In PET-OMATPES, PET-OMat and MACE-MPA-0, the lowest mixture is 50% YNi₂Al₃ (from the Materials Project, space group P6/mmm), 38% Y₃NiAl₅ (from OQMD, space group P-62m) and 12% YNiAl (structure by analogy, space group Pnma), by atoms. In PET-MAD, it is 50% YNi₂Al₃ (from the Materials Project, space group P6/mmm), 38% Y₃NiAl₅ (from OQMD, space group P-62m) and 12% YNiAl (from the Materials Project, space group P-62m), by atoms.", "Relaxing the crystal took 14 steps in PET-OMATPES (from PET-OMat's result), 18 steps in PET-OMat and 15 steps in MACE-MPA-0."]}, "run_times": {"this_calculation": ["The learned potentials MACE-MPA-0, PET-MAD, PET-OMat and PET-OMATPES, relaxation in each, 20 runs: from 16 s (1 atom) to 45 s (24 atoms) on 4 vCPUs, summing to 10 min."]}}